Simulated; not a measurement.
{"formula": "LaNiC2", "space_group": "Amm2", "property": "surface energy and work function", "of": {"face": "(1 1 1)", "terminations": ["C, with C at 0.81 Å and La at 0.94 Å beneath it as cut", "Ni, with La at 0.30 Å beneath it as cut"]}, "method": {"name": "r²SCAN on a slab", "program": "dft", "known_error": "In our r²SCAN tests, work functions were 0.2 eV too low on average and up to 0.7 (37 faces of 16 crystals), and five elements' mean surface energies within 21% of measurement; compounds' are untested."}, "notes": ["Those differ slightly, which adds to the error of any difference between the runs, and can by itself fail a check.", "The slab has no spin, so any moment that Ni would take up at the face is left out.", "The surface stress is rough: in our test on one face of a metal, it went from 0.8 to 1.9 N/m with the mesh and the thickness.", "The cut breaks 19.4 La–C (2.81 to 2.83 Å), 14.5 La–Ni (3.10 to 3.11 Å), 4.8 La–La (3.81 Å) and 4.8 Ni–C (1.97 Å) bonds per nm², for the two new faces together.", "The slab's two sides differ, so its energy and stress are their means, and any pair of numbers is in the order of the terminations.", "The slab is bare and stoichiometric. A learned potential (PET-OMat) chose its cut and starting positions, from which r²SCAN relaxed it, with its middle held. A reconstruction may have been missed, and no other thickness was tried."], "structure": {"cell": {"a": 4.012, "b": 4.535, "c": 6.115}, "sites": [["La", "2a", 0, 0, 0], ["Ni", "2b", 0.5, 0, 0.389], ["C", "4e", 0.5, 0.1495, 0.6986]], "relaxed_in": "r²SCAN", "starting_structure": "a calculated one from the Materials Project", "slab": {"atoms": 24, "thickness_A": 16.2, "surface_cell": {"a": 3.81, "b": 5.53, "gamma": 78.5}}}, "values": {"mean_surface_energy_J_per_m2": 1.16, "work_function_eV": [2.7, 2.58], "mean_tensile_surface_stress_averaged_over_directions_N_per_m": 0.2, "outer_atoms_move_out_from_slab_middle_A": [{"C": -0.47}, {"Ni": -0.33}]}, "ground_state": {"method": "r²SCAN", "program": "dft", "energy_above_hull_meV_per_atom": 0, "magnetic_order": "none"}, "run_times": {"this_property": ["The learned potential PET-OMat, first guess at the structure, which DFT may not use (4 atoms): 11 s on 4 vCPUs (AMD EPYC).", "The learned potential PET-OMat, screening and relaxations of candidate slabs, 3 runs (at most 112 atoms): from 43 s (1 face) to 1.9 min (12 faces) on 16 vCPUs, summing to 3.4 min.", "r²SCAN relaxation in a fixed cell, 5 runs (cell with vacuum): from 29 s (16 atoms, 90 k-points, 6 steps) to 2.1 min (32 atoms, 50 k-points, 8 steps) on 16 vCPUs (AMD EPYC), summing to 5.8 min.", "r²SCAN single point, 6 runs: from 17 s (8 atoms, 1,836 k-points) to 79 s (24 atoms, 150 k-points, cell with vacuum) on 16 vCPUs (AMD EPYC), summing to 4.3 min.", "r²SCAN single point, 3 runs (4 atoms): from 16 s (3,825 k-points) to 67 s (3,750 k-points) on 4 vCPUs (AMD EPYC), summing to 1.8 min.", "r²SCAN single point (32 atoms, 108 k-points, cell with vacuum): 2.0 min on 16 vCPUs (AMD EPYC).", "Together these used 4.3 vCPU-hours.", "These runs were for 5 cuts of its faces together."]}}